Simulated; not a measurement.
{"title": "an adsorbed Pt atom taking Br from the terrace, and leaving as PtBr, on Pt(111) with 1 Br on the cell's terrace", "sort": "a metal adatom's uptake of a ligand, and its desorption", "process": "chemical etching, by neutral molecules or atoms in a vacuum, with no ions, light or solvent", "equation": "*Pt + *Br → PtBr(g)", "notation": "A star marks an atom or group that is bound to the metal, and (g) one molecule in the gas. The adatom is written with every ligand that touches it, whether or not that also touches the terrace.", "surface": "Pt(111), with one Pt adatom as *Pt, and 1 further Br on the terrace in each cell (0.9 per nm²). A learned potential relaxed 240 arrangements, and DFT 3 of the lowest that have just those ligands on the adatom, a further Br near it and a whole terrace. The lowest that kept those ligands and the terrace in DFT is used, and another form may be lower.", "series": [{"series": "A metal's adatom takes a ligand from the terrace and desorbs (the element that it takes: Br; the atoms of that element that it already has: 0; its other ligands, which are O atoms: 0; the atoms of that element on the cell's terrace: 1)", "what_changes": "the metal and its face", "here": "Pt on Pt(111)"}, {"series": "A metal's adatom takes a ligand from the terrace and desorbs (the metal and its face: Pt on Pt(111); the atoms of that element that it already has: 0; its other ligands, which are O atoms: 0; the atoms of that element on the cell's terrace: 1)", "what_changes": "the element that it takes", "here": "Br"}, {"series": "A metal's adatom takes a ligand from the terrace and desorbs (the metal and its face: Pt on Pt(111); the element that it takes: Br; its other ligands, which are O atoms: 0; the atoms of that element on the cell's terrace: 1)", "what_changes": "the atoms of that element that it already has", "here": 0}], "method": {"slab": "The slab was cut from the bulk crystal, with 4 atomic layers. The lowest 2 are held at the bulk's places. For this record DFT relaxed all but the 32 held atoms of the slab's 66 (Pt₆₅Br), in a periodic cell of 11.10 by 11.10 Å at 120° (1.07 nm²) that is 22.5 Å high.", "dft": "Plane-wave PAW DFT, with a cutoff of 570 eV (around which the plane waves fade out), a 3×3 mesh of k-points centred on Γ, Gaussian smearing of 0.2 eV and a dipole correction. Each gas is one molecule in a box, at the same cutoff. Structures were converged on r²SCAN+rVV10's own forces, to 0.03 eV/Å unless a doubt says otherwise, by our optimiser, in which a learned potential only chooses the next point. Each energy is then a single point with a search for lower electronic states, magnetic ones included. The values in rev-vdW-DF2 and RPBE are such single points on r²SCAN+rVV10's structures, and not those methods' own minima or saddles. RPBE has no dispersion term, so can put a state that dispersion binds, as it does a large adsorbed molecule, far too high.", "search": "Paths were searched with the potential PET-MAD (PET-MAD-S 1.6, learned from r²SCAN without spin), with D3(BJ) added. From 2 choices of reacting atoms it relaxed 98 poses with the bonds half made, tried to climb from 8 of them to saddles, and drove the bonds from 10 other starts, and found 14 paths, repeats included. The choices were of these sorts: with Br pulled along the terrace; with Br pulled off the terrace. 4 of the lowest paths were then tried in DFT. The record gives the lowest, preferring those without side reactions. Each saddle has a negative curvature in DFT, and was followed down on both sides. A lower path, or another reaction altogether, may exist. Beside those counts, a second search from 29 new starts, with another learned potential, offered DFT two further paths. Lastly, a learned potential tried 130 hops, turns and uptakes, in search of a lower route, with any minima that the terrace's symmetry or an exchange of like atoms relates taken as one. That gave none that DFT confirmed as clearly lower.", "zero_point_terms": "They are harmonic, from the vibrations of 8 atoms at and around the reacting bonds, with all the others held.", "warnings": "The optimiser's points go through the program's interface for dynamics, which can warn of a trajectory's energy whenever the search jumps to an unrelated structure. A real change of electronic state at a given structure shows against its single point, and is then listed as a doubt."}, "known_errors": ["This sort of step hasn't been checked against measurements. In a related check of 14 measured bonds of H, O, Cl and I atoms to metals, r²SCAN+rVV10 overbound by a mean 12% (28% in the four with a halogen), where RPBE erred by 5%.", "In 25 such steps whose site and path were searched again, from other seeds and harder, the barrier moved by a mean 0.09 eV (16%). It fell by 0.1 to 0.2 eV in four, and rose by 0.1 to 0.5 eV in six. ", "Energies are electronic ones, extrapolated to no smearing, with no zero-point, thermal or entropy terms and no spin–orbit coupling. They hold for this slab and coverage, and the slab's size wasn't varied for this case.", "The adatom stands for one that a step edge, an ion or earlier etching has supplied, and the cost of making it isn't included. Real metals often etch through a thicker reacted layer, or as dimers and trimers, which weren't calculated."], "doubts": ["The leaving molecule has an open shell, for which semilocal DFT without spin–orbit coupling is less sure. That bears only on the energies to the gas.", "Some of these results are doubtful; see the notes after them."], "reacting_bonds": {"mechanism_searched": "The adatom binds one more Br, which may also stay bound to the terrace. The path ends at the adsorbed PtBr, if that has a minimum, and the desorption is then given only as an energy.", "bonds_to_form": ["Pt65–Br66"], "bonds_free_to_break_or_stay": ["Pt63–Br66", "Pt64–Br66"]}, "outcome": "One saddle was found on the path. The step's largest rise is from the path's end to the products apart. The barrier's saddle is that of the approach across the terrace, with the new bond's atoms still 3.9 Å apart. At the path's end the new ligand is on 1 terrace atom.", "values": [{"quantity": "barrier", "definition": "The energy of the saddle less that of the surface before the step.", "eV": {"r²SCAN+rVV10": 0.29, "rev-vdW-DF2": 0.2, "RPBE": 0.07}, "agreement": "The slab's 2 methods with dispersion span 0.09 eV, or 31% of r²SCAN+rVV10's value.", "zero_point_term_to_add_eV": {"r²SCAN+rVV10": -0.01}}, {"quantity": "reverse barrier", "definition": "The energy of the saddle less that of the path's end.", "eV": {"r²SCAN+rVV10": 0.6, "rev-vdW-DF2": 0.6, "RPBE": 0.59}, "agreement": "The slab's 2 methods with dispersion span 0.00 eV, or 0% of r²SCAN+rVV10's value.", "zero_point_term_to_add_eV": {"r²SCAN+rVV10": -0.01}}, {"quantity": "largest rise", "definition": "Each method's own largest rise from one state to a later one, between the reactants and the products, among the states that it calculated. In r²SCAN+rVV10 it's from the path's end to the products apart.", "eV": {"r²SCAN+rVV10": 4.69, "rev-vdW-DF2": 4.27, "RPBE": 3.04}, "agreement": "The slab's 2 methods with dispersion span 0.42 eV, or 9% of r²SCAN+rVV10's value.", "zero_point_term_to_add_eV": {"r²SCAN+rVV10": -0.03}}, {"quantity": "reaction energy", "definition": "The energy of the products apart less that of the surface before the step. It's negative where the step releases energy. The surface after was relaxed from this path's end, and may not be in its lowest form.", "eV": {"r²SCAN+rVV10": 4.37, "rev-vdW-DF2": 3.87, "RPBE": 2.52}, "agreement": "The slab's 2 methods with dispersion agree on the sign, and span 0.50 eV, or 11% of r²SCAN+rVV10's value. RPBE, without dispersion, has the same sign as r²SCAN+rVV10.", "zero_point_term_to_add_eV": {"r²SCAN+rVV10": -0.03}}, {"quantity": "reaction energy before anything leaves", "definition": "The energy of the path's end less that of the surface before the step. The path's end may not be the adsorbed product's lowest form.", "eV": {"r²SCAN+rVV10": -0.32, "rev-vdW-DF2": -0.4, "RPBE": -0.53}, "agreement": "The slab's 2 methods with dispersion agree on the sign, and span 0.08 eV, or 25% of r²SCAN+rVV10's value. RPBE, without dispersion, has the same sign as r²SCAN+rVV10.", "zero_point_term_to_add_eV": {"r²SCAN+rVV10": 0.0}}, {"quantity": "desorption energy of what leaves", "definition": "The energy of the products apart less that of the path's end. It includes the surface's relaxation afterwards, and no barrier to it was searched for. The path's end may not be the adsorbed product's lowest form.", "eV": {"r²SCAN+rVV10": 4.69, "rev-vdW-DF2": 4.27, "RPBE": 3.04}, "agreement": "The slab's 2 methods with dispersion agree on the sign, and span 0.42 eV, or 9% of r²SCAN+rVV10's value. RPBE, without dispersion, has the same sign as r²SCAN+rVV10.", "zero_point_term_to_add_eV": {"r²SCAN+rVV10": -0.03}}], "rate_constants": {"about": "log₁₀ of rates in s⁻¹ over one saddle at one site, by harmonic transition-state theory. Each takes its method's energies, and r²SCAN+rVV10's quantum vibrations of the atoms that the zero-point terms cover, with those under 50 cm⁻¹ raised to that. The spread is that of the methods with dispersion. It isn't the whole error, since tunnelling, other paths, anharmonic motion and the other atoms' entropy are left out. None is given where a barrier is too low for the theory, or from a molecule that the method binds by under 3kT. They haven't been checked against measurements, and aren't rates of growth or etching.", "tables": [{"of": "From the surface before the step over the saddle. The products lie above this saddle, so the whole step can be far slower.", "rates": [{"celsius": 25, "log10_per_second": {"r²SCAN+rVV10": 7.9, "rev-vdW-DF2": 9.4, "RPBE": 11.6}, "spread_in_decades": 1.5}, {"celsius": 250, "log10_per_second": {"r²SCAN+rVV10": 10.0, "rev-vdW-DF2": 10.8, "RPBE": 12.1}, "spread_in_decades": 0.8}, {"celsius": 600, "log10_per_second": {"r²SCAN+rVV10": 11.1, "rev-vdW-DF2": 11.6, "RPBE": 12.3}, "spread_in_decades": 0.5}]}, {"of": "Backwards from the path's end over the saddle.", "rates": [{"celsius": 25, "log10_per_second": {"r²SCAN+rVV10": 2.4, "rev-vdW-DF2": 2.5, "RPBE": 2.6}, "spread_in_decades": 0.1}, {"celsius": 250, "log10_per_second": {"r²SCAN+rVV10": 6.8, "rev-vdW-DF2": 6.9, "RPBE": 6.9}, "spread_in_decades": 0.1}, {"celsius": 600, "log10_per_second": {"r²SCAN+rVV10": 9.1, "rev-vdW-DF2": 9.2, "RPBE": 9.2}, "spread_in_decades": 0.1}]}]}, "notes": ["A separate search found no form of the adsorbed product that lies more than 0.05 eV below the path's end in r²SCAN+rVV10."], "states": {"about": "All of these are r²SCAN+rVV10's, unless a key names another method. An atom's number is its place in the cell, and a bonded neighbour is any atom within about 1.3 times the sum of the covalent radii, which at a saddle can be a mere contact. Energies count from the surface before the step, with any arriving gas far away. An imaginary wavenumber is from DFT's curvature along a direction that the optimiser's model gave, so its size is a lower limit. Atoms' moments are Hirshfeld's. Where a molecule has no bound empty level, its LUMO is a state of its box. A d band's centre is taken from 10 eV below the Fermi level to 5 eV above. The dipole is the whole cell's, and is positive where its positive end is on top.", "in_order": [{"state": "the surface before the step", "is": "a minimum", "energy_eV": 0.0, "lengths_Å": {"Pt65–Br66": 4.8, "Pt63–Br66": 2.58, "Pt64–Br66": 2.58}, "bonded_neighbours_Å": {"Pt63": "Br66 2.58, 9 Pt at 2.69 to 2.98", "Pt64": "Br66 2.58, 9 Pt at 2.69 to 2.98", "Pt65": "Pt57 2.54, Pt56 2.54, Pt53 2.54", "Br66": "Pt63 2.58, Pt64 2.58, Pt52 2.59"}, "bader_charges_e": {"Pt63": 0.01, "Pt64": 0.01, "Pt65": -0.04, "Br66": -0.17}, "work_function_eV": 5.2, "d_band_centres_from_the_fermi_level_eV": {"Pt63": -2.69, "Pt64": -2.69, "Pt65": -1.92}, "dipole_e_Å": 0.36}, {"state": "the path's start", "is": "a minimum", "energy_eV": 0.0, "lengths_Å": {"Pt65–Br66": 4.8, "Pt63–Br66": 2.58, "Pt64–Br66": 2.58}}, {"state": "the saddle", "is": "a saddle", "energy_eV": 0.29, "lengths_Å": {"Pt65–Br66": 3.88, "Pt63–Br66": 3.33, "Pt64–Br66": 3.22}, "angles_deg": {"Pt63–Br66–Pt65": 115, "Pt64–Br66–Pt65": 117}, "imaginary_wavenumber_per_cm": 51, "bonded_neighbours_Å": {"Pt63": "9 Pt at 2.74 to 2.83", "Pt64": "9 Pt at 2.74 to 2.83", "Pt65": "Pt53 2.54, Pt56 2.54, Pt57 2.54", "Br66": "Pt52 2.44"}, "bader_charges_e": {"Pt63": -0.02, "Pt64": -0.01, "Pt65": -0.01, "Br66": -0.27}, "work_function_eV": 5.53, "dipole_e_Å": 0.17}, {"state": "the path's end", "is": "a minimum", "energy_eV": -0.32, "lengths_Å": {"Pt65–Br66": 2.46, "Pt63–Br66": 4.21, "Pt64–Br66": 4.21}, "bonded_neighbours_Å": {"Pt63": "9 Pt at 2.74 to 2.80", "Pt64": "9 Pt at 2.74 to 2.80", "Pt65": "Br66 2.46, Pt56 2.53, Pt53 2.53, Pt57 2.60", "Br66": "Pt65 2.46, Pt52 2.57"}, "bader_charges_e": {"Pt63": -0.04, "Pt64": -0.04, "Pt65": 0.08, "Br66": -0.2}, "work_function_eV": 5.56, "dipole_e_Å": 0.15}, {"state": "the surface after the step", "is": "a minimum", "bonded_neighbours_Å": {"Pt63": "9 Pt at 2.78 to 2.79", "Pt64": "9 Pt at 2.78 to 2.79"}, "bader_charges_e": {"Pt63": -0.05, "Pt64": -0.05}, "work_function_eV": 5.82, "dipole_e_Å": 0.0}, {"state": "the leaving gas", "is": "a molecule of PtBr", "lengths_Å": {"Pt65–Br66": 2.25}, "bonded_neighbours_Å": {"Pt65": "Br66 2.25", "Br66": "Pt65 2.25"}, "bader_charges_e": {"Pt65": 0.14, "Br66": -0.14}, "moments_muB": {"molecule": 1.0, "Pt65": 0.76, "Br66": 0.24}, "homo_lumo_gap_eV": {"r²SCAN+rVV10": 0.66}}]}, "structures": {"about": "Positions in Å of the reacting groups and the atoms that hold them, with the vacuum along +z. The minima and saddles are r²SCAN+rVV10's. The slab is periodic in its plane, so two bonded atoms may be printed a cell apart.", "the path's start": "Pt52 1.49 4.07 12.79; Pt53 2.67 6.52 12.83; Pt56 4.20 3.86 12.83; Pt57 5.66 6.47 12.80; Pt63 0.00 1.49 12.80; Pt64 -1.49 4.06 12.80; Pt65 4.17 5.61 14.66; Br66 0.01 3.21 14.72", "the saddle": "Pt52 1.41 4.03 12.83; Pt53 2.67 6.51 12.80; Pt56 4.19 3.87 12.80; Pt57 5.65 6.48 12.82; Pt63 -0.01 1.58 12.78; Pt64 -1.42 4.02 12.79; Pt65 4.14 5.60 14.66; Br66 0.75 3.78 15.16", "the path's end": "Pt52 1.34 3.98 12.90; Pt53 2.64 6.50 12.73; Pt56 4.18 3.84 12.73; Pt57 5.56 6.41 12.90; Pt63 -0.05 1.57 12.80; Pt64 -1.44 3.98 12.80; Pt65 3.90 5.46 14.67; Br66 1.86 4.28 15.39"}, "notes_on_the_results": {"doubts": ["Another form of this site took a further ligand with no barrier as DFT relaxed it, and ended 0.32 eV below the one that is used.", "The program warned of the electronic state or energy of the surface before the step (unconfirmed nonmagnetic state).", "The program warned of the electronic state or energy of the path's start (unconfirmed nonmagnetic state).", "The program warned of the electronic state or energy of the saddle (unconfirmed nonmagnetic state).", "The program warned of the electronic state or energy of the path's end (unconfirmed nonmagnetic state).", "The program warned of the electronic state or energy of the surface after the step (unconfirmed nonmagnetic state)."]}, "run_times": ["search for an adatom's site with the learned potential PET-MAD and D3(BJ), 2 runs (66 atoms): 335 to 580 s each on 16 vCPUs (AMD EPYC).", "r²SCAN+rVV10 relaxation, with the learned potential PET-MAD choosing the steps, 8 runs (64 to 66 atoms): 206 to 511 s each on 16 vCPUs (AMD EPYC, Intel Xeon).", "r²SCAN+rVV10 single point, with a search for lower electronic states, 11 runs (64 to 66 atoms): 1,222 to 4,367 s each on 16 vCPUs (AMD EPYC, AMD EPYC 9755, Intel Xeon, Intel Xeon 6975P-C).", "r²SCAN+rVV10 relaxations of a molecule in the DFT code, from several shapes and spins (2 atoms): 200 s on 8 vCPUs (AMD EPYC).", "search for the step's paths with the learned potential PET-MAD and D3(BJ) (66 atoms): 543 s on 16 vCPUs (AMD EPYC).", "starts for a second search with the learned potential PET-MAD and D3(BJ) (66 atoms): 273 s on 8 vCPUs (AMD EPYC).", "searches for saddles and their ends with a learned potential, and not DFT, 6 runs (66 atoms): 16 to 59 s each on one shared H100.", "single points on a second search's paths with the learned potential PET-MAD and D3(BJ) (66 atoms): 35 s on 4 vCPUs (Intel Xeon).", "r²SCAN+rVV10 search for saddles and their ends in the DFT code, with the learned potential PET-MAD choosing the steps (66 atoms): 1,888 s on 16 vCPUs (AMD EPYC).", "r²SCAN+rVV10 relaxation of a molecule in the DFT code, with the learned potential PET-MAD choosing the steps, 2 runs (2 atoms): 100 to 292 s each on 8 vCPUs (AMD EPYC, Intel Xeon).", "r²SCAN+rVV10 single point of a molecule in the DFT code, with a search for lower electronic states, 2 runs (2 atoms): 43 to 152 s each on 8 vCPUs (AMD EPYC, Intel Xeon).", "rev-vdW-DF2 single point of a molecule in the DFT code, with a search for lower electronic states (2 atoms): 102 s on 8 vCPUs (Intel Xeon).", "RPBE single point of a molecule in the DFT code, with a search for lower electronic states (2 atoms): 72 s on 8 vCPUs (Intel Xeon).", "rev-vdW-DF2 single point, with a search for lower electronic states, 2 runs (66 atoms): 558 to 768 s each on 16 vCPUs (AMD EPYC 9755, Intel Xeon).", "RPBE single point, with a search for lower electronic states, 2 runs (66 atoms): 532 to 555 s each on 16 vCPUs (Intel Xeon).", "rev-vdW-DF2 single points on 3 structures in the DFT code, with a search for lower electronic states (66 atoms): 1,381 s on 16 vCPUs (Intel Xeon).", "RPBE single points on 3 structures in the DFT code, with a search for lower electronic states (66 atoms): 1,479 s on 16 vCPUs (Intel Xeon).", "r²SCAN+rVV10 force constants by finite differences in the DFT code, 4 runs (64 to 66 atoms): 2,021 to 6,278 s each on 16 vCPUs (Intel Xeon).", "r²SCAN+rVV10 force constants by finite differences in the DFT code (2 atoms): 300 s on 8 vCPUs (Intel Xeon).", "relaxations with a learned potential, and not DFT (66 atoms): 1 s on one shared H100.", "r²SCAN+rVV10 rough relaxation of a proposed saddle across its mode in the DFT code, with the learned potential PET-MAD choosing the steps, 3 runs (66 atoms): 193 to 209 s each on 16 vCPUs (AMD EPYC 9755)."]}